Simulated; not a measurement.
{"formula": "Y2Fe3CoSi4", "space_group": "P-4m2", "property": "plasma frequency and Fermi velocity", "method": {"name": "r²SCAN", "program": "The DFT code and BoltzTraP2 26.3.1", "known_error": "In our tests on 28 metals, its plasma frequencies missed the measured ones by 13% in the median and were mostly too high, most of all in the magnets Fe and FeSn, at 1.7 and 2.6 times the measured."}, "notes": ["BoltzTraP2 interpolated the bands from 355 irreducible k-points. The sums over the Fermi surface are at 300 K, without spin–orbit coupling. The plasma frequency is Drude's, unscreened. All electrons are taken to have one mean free path λ, which isn't calculated. Correlations that make electrons heavier are left out.", "These are the figures of the magnetic order that is given, and can change much with that order.", "The remaining notes are on the crystal's structure and ground state.", "r²SCAN puts the magnetic metals Cr, Fe and Co too low in energy beside many of their compounds, so one that has been made can seem unstable, most of all where that element is among its competing phases.", "r²SCAN can give a metal moments that are too large, or that the real one lacks, and can choose the wrong order."], "caution": "The crystal's structure or ground state is in some doubt; see the notes after the results.", "structure": {"cell": {"a": 3.9, "c": 9.944}, "sites": [["Y", "2g", 0, 0.5, 0.262], ["Fe", "1a", 0, 0, 0], ["Fe", "1b", 0.5, 0.5, 0], ["Fe", "1c", 0.5, 0.5, 0.5], ["Co", "1d", 0, 0, 0.5], ["Si", "2g", 0, 0.5, 0.6133], ["Si", "2g", 0, 0.5, 0.8621]], "relaxed_in": "r²SCAN", "starting_structure": "a guess, made by putting other elements into another crystal's structure, and relaxing or resizing it with learned potentials"}, "values": {"plasma_frequency_eV": 2.95, "rms_fermi_velocity_1e5_m_per_s": 3.22, "resistivity_times_mean_free_path_1e-16_ohm_m2": 19.6, "lowest_plasma_frequency_eV": 2.9, "highest_plasma_frequency_eV": 3.06, "resistivity_times_mean_free_path_along_best_axis_1e-16_ohm_m2": 18.6, "resistivity_times_mean_free_path_along_worst_axis_1e-16_ohm_m2": 20.2, "spin_polarisation_of_current_percent": 1}, "ground_state": {"method": "r²SCAN", "program": "dft", "energy_above_hull_meV_per_atom": 23, "magnetic_order": "ferrimagnetic", "kind_of_order_is_decided_in_this_method": false}, "notes_on_the_results": {"notes": ["The plasma frequency is 2.90 eV in the ab plane and 3.06 along c, with a root mean square of 2.95.", "The resistivity times λ is 20.2 × 10⁻¹⁶ Ω m² in the ab plane and 18.6 along c, with a harmonic mean of 19.6.", "The mean plasma frequency is 2.10 eV for the majority spin and 2.08 eV for the minority spin, which add in squares. In these sums the two spins have 0.23 and 0.26 states per eV and atom, with root-mean-square velocities of 3.32 and 3.12 × 10⁵ m/s. With one relaxation time, the current's spin polarisation is 1%, in favour of the majority spin.", "The remaining notes are on the crystal's structure and ground state.", "The magnetic order is undecided, since the lowest states are too close to rank with confidence."]}, "run_times": {"this_property": ["r²SCAN single point with band energies, 5 runs (10 atoms, 588 k-points, spin-polarised): from 25 s (bands at 60 k-points) to 56 s (bands at 320 k-points) on 16 vCPUs (AMD EPYC), summing to 3.1 min.", "BoltzTraP2, band interpolation and Boltzmann transport, 3 runs (10 atoms, 13 bands): from 3 s (140 irreducible k-points) to 6 s (355 irreducible k-points) on 4 vCPUs (AMD EPYC), summing to 13 s.", "Together these used 50 vCPU-minutes."]}}